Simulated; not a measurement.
{"formula": "Ba2In4Ga3Sn", "space_group": "P-4m2", "property": "Mössbauer parameters", "of": {"nucleus": "119Sn"}, "method": {"name": "r²SCAN", "program": "dft", "known_error": "In our tests its isomer shifts missed 27 measured ones by 0.12 mm/s on average, and its splittings were typically a quarter off, and too large for tin(II)."}, "notes": ["The parameters are for atoms at rest. Velocities are for the γ ray of 23.87 keV. The splitting has the sign of eQVzz, for the excited level's tabulated quadrupole moment Q of −132 mb (Stone, IAEA, INDC(NDS)-0833, 2021).", "The isomer shift is against CaSnO₃ or SnO₂, from the density at the nucleus by a straight line that is fitted to the measured shifts of 27 sites. How well it ranks similar crystals hasn't been tested.", "Spin–orbit coupling is left out, which can move the gradients at and beside In and Sn. In our tests it moved some heavy elements' by next to nothing, and Bi's in Bi₂Se₃ by over half.", "The remaining notes are on the crystal's structure and ground state.", "r²SCAN puts grey tin, the reference for Sn, about 0.1 eV per atom too far below white tin, the metal (against the real difference in Mehl et al., arXiv:2010.07168). So a metal's formation energy can be about 0.1 eV too high for each Sn atom, as our fit to measured intermetallics also finds, with a wide scatter. That changes its energy above the hull only where elemental Sn is a competing phase."], "structure": {"cell": {"a": 4.919, "c": 11.386}, "sites": [["Ba", "2g", 0, 0.5, 0.247], ["In", "1a", 0, 0, 0], ["In", "1b", 0.5, 0.5, 0], ["In", "2g", 0, 0.5, 0.6369], ["Ga", "1c", 0.5, 0.5, 0.5], ["Ga", "2g", 0, 0.5, 0.8738], ["Sn", "1d", 0, 0, 0.5]], "relaxed_in": "r²SCAN", "starting_structure": "a calculated one from the Alexandria database"}, "values": {"sites": {"Sn": {"isomer_shift_mm_per_s": 2.3, "quadrupole_splitting_mm_per_s": 1.09, "Vzz_1e21_V_per_m2": -13.2, "asymmetry": 0, "Vzz_axis": "along c"}}}, "ground_state": {"method": "r²SCAN", "program": "dft", "energy_above_hull_meV_per_atom": 29, "magnetic_order": "none"}, "notes_on_the_results": {"notes": ["By Löwdin's projections, Sn's valence shell holds 1.36 s and 2.55 p electrons, of which the p orbital along the axis of Vzz holds 0.97 electrons, and the two across it 0.79 each on average. These counts move charge from anions to cations, so they compare only between sites with like neighbours, and to about 0.03 electron. In our tests an imbalance of under 0.2 electron followed the gradient poorly. In a few test crystals an s electron was worth about +3.6 mm/s of shift, and a p electron −0.4."]}, "run_times": {"this_property": ["r²SCAN single point with electric field gradients (10 atoms, 1,440 k-points): 25 s on 16 vCPUs (AMD EPYC).", "r²SCAN single point with electric field gradients (10 atoms, 648 k-points): 48 s on 4 vCPUs (AMD EPYC).", "r²SCAN single point (10 atoms, 294 k-points): 33 s on 4 vCPUs (AMD EPYC).", "Together these used 12 vCPU-minutes."]}}